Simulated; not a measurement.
{"formula": "BaMn2P2", "space_group": "I4/mmm", "property": "sound speeds, the Debye temperature, and rough estimates of the thermal conductivity", "method": {"name": "Christoffel's equation for sound, starting from the crystal as relaxed in optB88-vdW", "program": "VASP 6.6.1", "run_in": "optB88-vdW", "by_quantity": ["Debye temperature, longitudinal speed of sound, transverse speed of sound: optB88-vdW, from the elastic constants"], "in_general": "The elastic constants, from strained cells in the ground state's own method, give the speeds and the Debye temperature. Cahill's model gives the conductivity of a glass, and Slack's formula a rough one for the crystal, with no scattering calculated and the anharmonicity guessed from Poisson's ratio. In our test on 51 measured crystals, with r²SCAN's elastic constants, Slack's was typically off by a factor of 2.6, either way. The ground state's own program gives the stresses. Our own scripts fit the elastic constants to them, and apply the published formulas."}, "values": {"longitudinal_sound_speed_of_a_polycrystal_in_km/s": 4.6, "shear_sound_speed_of_a_polycrystal_in_km/s": 2.75, "Debye_mean_of_the_sound_speeds_in_km/s": 3.04, "highest_sound_speed_in_any_direction_in_km/s": 4.8, "lowest_sound_speed_in_any_direction_in_km/s": 2.59, "acoustic_impedance_of_a_polycrystal_in_MRayl": 23.7, "Debye_temperature_from_the_elastic_constants_in_K": 334, "least_lattice_thermal_conductivity_at_300_K_by_Cahill's_model_in_W/(m_K)": 0.71, "lattice_thermal_conductivity_at_300_K_by_Slack's_formula_in_W/(m_K)": null}, "structure": {"cell": {"a": 3.941, "c": 12.818}, "sites": [["Ba", "2a", 0, 0, 0], ["Mn", "4d", 0, 0.5, 0.25], ["P", "4e", 0, 0, 0.3519]], "relaxed_in": "optB88-vdW", "starting_structure": "a measured one from the Crystallography Open Database"}, "notes_on_the_results": {"notes": ["Sound, from the elastic constants by VASP's optB88-vdW: in a polycrystal 4.60 km/s lengthwise and 2.75 in shear, from a bulk modulus of 57.0 GPa, a shear modulus of 39.1 GPa and a density of 5.16 g/cm³. Its acoustic impedance is 23.7 MRayl.", "The three waves' speeds in km/s are 4.80, 3.02 and 2.65 along a; 4.19, 2.65 and 2.65 along c. Over all directions they range from 2.59 to 4.80.", "Debye temperature: 334 K, from a mean speed of 3.04 km/s, which is over the single crystal's directions and weights the slowest waves most.", "Cahill's model gives 0.71 W/(m K) at 300 K for the conductivity that its lattice would have as a glass, which is roughly the least that it could have.", "In optB88-vdW it is a metal, whose electrons carry and scatter heat, so Slack's estimate is left out."]}, "run_times": {"this_calculation": ["The learned potential PET-OMat, finite-difference Hessian to precondition DFT's relaxation, 5 runs (5 atoms): 10 to 11 s each on 4 vCPUs (AMD EPYC), summing to 52 s.", "VASP, optB88-vdW relaxation in a fixed cell for the elastic constants, 5 runs (5 atoms, 17×17×17 k-mesh, spin-polarised): from 11 min (3 steps) to 2.8 h (4 steps) on 16 vCPUs, summing to 6.7 h.", "Together these used 108 vCPU-hours."]}}